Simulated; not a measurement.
{"material": "Ir(111) on HfGeO₄(001) (scheelite structure)", "family": "metal films on oxides and halides", "design": {"metal": "Ir(111)", "substrate": "HfGeO4(001)"}, "interface": "Ir(111) on HfGeO₄(001) (scheelite structure)", "metal_structure": "fcc", "model": "A clean film on a clean face, at 0 K. It is strained to a common cell with at least six of its atoms to a layer, and never to a smaller one or a multiple of that, even where the two lattices match, so it usually meets the face at many different sites. The work of adhesion is the work to part them, or twice the metal's surface energy if that is less. The contact angle follows from it by the Young–Dupré equation.", "method": "r²SCAN+rVV10 with PAW at 450 eV, in the DFT code. The learned potential PET-MAD searched for the face's reconstruction and the film's placing, and DFT relaxed the lowest that it found, with the ceramic's lower half held and the film's outer layers rigid. There is no dipole correction. Each material's crystal and surface energy, and an insulator's band edges, were calculated once beforehand, and aren't among this design's timed runs.", "check_against_measurements": {"summary": "The work of adhesion was compared with published wetting, mostly read at second hand (Harding 1970, Ogino 1973, Li 1992, Gladkikh 2015, and others). Nearly all is of liquid drops, whose works were divided by 0.78, the median ratio of the liquids' measured tensions to the calculated surface energies. On 46 pairs, changes were 0.73 J/m² off, against 0.84 for predicting none, but changes of substrate alone were no better than predicting none, and Fe, Co and Ni on silica came out about 1 J/m² too low. So the least change is supported only for a change of metal. A single contact angle, fitted to all pairs, does better, at 0.60. Pairs that reacted in the laboratory were left out, though some are allowed here, such as Ti on MgO. The angle was not scored, and the height and the barrier are unchecked. Three pairs that were found later, on Y₂O₃ and BaTiO₃, were missed by 0.4 to 0.6 J/m², and leave those figures nearly as they are. Only 16 of the listed crystals were compared, so the rest are unchecked, as are films of Sb, Bi and compounds.", "properties": {"work of adhesion": {"bar": "missed, with an error in a change of 0.73 J/m² where at most 0.45 was allowed, and 73% of signs right where 80% were needed", "least_change_taken_as_resolved": "0.8 J/m²"}}, "failed": {"a work of adhesion's change between two substrates": "an error in a change of 0.68 J/m², against a bar of 0.45 and 0.60 for predicting no change"}}, "known_limit": "The work to part is the strained film's, while the metal's surface energy is the unstrained one. The contact angle, the cap on the work of adhesion and any interface energy therefore mix the two, and may be biased where the strain changes the film's area by over 5%, as it does in this cell. The size of that bias wasn't calculated.", "work_of_adhesion_J_per_m2": 1.45, "work_to_part_J_per_m2": 1.45, "work_to_part_before_sides_relax_J_per_m2": 2.61, "work_to_part_by_PET_MAD_J_per_m2": 0.94, "given_back_as_sides_relax_J_per_m2": {"film": 0.05, "ceramic": 1.11}, "contact_angle_degrees": 120, "metal_surface_energy_J_per_m2": 2.91, "ceramic_surface_energy_mean_of_both_faces_J_per_m2": 1.44, "first_layer_above_highest_ceramic_atom_angstrom": 2.02, "first_layer_to_nearest_ceramic_atom": {"Ir–O": {"least_angstrom": 2.04, "mean_angstrom": 2.49, "film_atoms": 14, "film_atoms_near_the_least": 8, "near_means_within_angstrom": 0.35}, "Ir–Hf": {"least_angstrom": 3.19, "mean_angstrom": 3.42, "film_atoms": 14, "film_atoms_near_the_least": 10, "near_means_within_angstrom": 0.35}, "Ir–Ge": {"least_angstrom": 2.53, "mean_angstrom": 3.21, "film_atoms": 14, "film_atoms_near_the_least": 4, "near_means_within_angstrom": 0.35}}, "in_the_top_angstrom_of_a_cell_of_the_bare_face": "2 O, 1 Ge and 1 Hf", "area_angstrom2": 93.9, "film_principal_strains": [0.0319, 0.0213], "angle_as_laid_between_film_shortest_in_plane_bond_and_face_shortest_repeat_degrees": 0.0, "k_mesh": [5, 2, 1], "electron_barrier_with_HSE06_edges_eV": 2.63, "ceramic_HSE06_gap_on_its_mesh_eV": 6.27, "barrier_range_over_the_middle_atoms_eV": 0.28, "barrier_definition": "The bulk's HSE06 conduction edge, lined up on the electrostatic potential at the slab's middle atoms, less the slab's r²SCAN+rVV10 Fermi level. The range is the span of those atoms' line-ups. That span is between single sites of a thin, relaxed slab, and isn't the mean's error. In 173 test designs the innermost atoms alone moved the mean by at most about 0.25 eV.", "bulk_HSE06_and_r2SCAN_edges_seconds_on_16_CPUs": 67, "crystals": ["HfGeO₄ is indexed in I41/a, with a = 4.846 Å, c = 10.479 Å, as DFT relaxed it. It started from the Crystallography Open Database's entry 1001684, which PET-MAD relaxed first."], "structure_relaxed_by_PET_MAD": {"cell_angstrom": [[4.846, 0.0, 0.0], [0.0, 19.383, 0.0], [0.0, 0.0, 29.241]], "elements": ["O", "O", "O", "O", "O", "O", "O", "O", "Hf", "Hf", "Hf", "Hf", "Ge", "Ge", "Ge", "Ge", "O", "O", "O", "O", "O", "O", "O", "O", "O", "O", "O", "O", "O", "O", "O", "O", "Ge", "Ge", "Ge", "Ge", "Hf", "Hf", "Hf", "Hf", "O", "O", "O", "O", "O", "O", "O", "O", "O", "O", "O", "O", "O", "O", "O", "O", "Hf", "Hf", "Hf", "Hf", "Ge", "Ge", "Ge", "Ge", "O", "O", "O", "O", "O", "O", "O", "O", "O", "O", "O", "O", "O", "O", "O", "O", "Hf", "Hf", "Hf", "Hf", "Ge", "Ge", "Ge", "Ge", "O", "O", "O", "O", "O", "O", "O", "O", "Ir", "Ir", "Ir", "Ir", "Ir", "Ir", "Ir", "Ir", "Ir", "Ir", "Ir", "Ir", "Ir", "Ir", "Ir", "Ir", "Ir", "Ir", "Ir", "Ir", "Ir", "Ir", "Ir", "Ir", "Ir", "Ir", "Ir", "Ir", "Ir", "Ir", "Ir", "Ir", "Ir", "Ir", "Ir", "Ir", "Ir", "Ir", "Ir", "Ir", "Ir", "Ir", "Ir", "Ir", "Ir", "Ir", "Ir", "Ir", "Ir", "Ir", "Ir", "Ir", "Ir", "Ir", "Ir", "Ir"], "positions_angstrom": [[1.046, 1.183, 5.5], [1.046, 6.029, 5.5], [1.046, 10.874, 5.5], [1.046, 15.72, 5.5], [3.799, 3.662, 5.5], [3.799, 8.507, 5.5], [3.799, 13.353, 5.5], [3.799, 18.198, 5.5], [2.423, 4.845, 6.467], [2.423, 9.691, 6.467], [2.423, 14.537, 6.467], [2.423, 19.382, 6.467], [0.0, 2.422, 6.219], [0.0, 7.268, 6.219], [0.0, 12.114, 6.219], [0.0, 16.959, 6.219], [1.24, 3.304, 7.172], [1.24, 8.15, 7.172], [1.24, 12.995, 7.172], [1.24, 17.841, 7.172], [3.606, 1.541, 7.172], [3.606, 6.387, 7.172], [3.606, 11.232, 7.172], [3.606, 16.078, 7.172], [3.52, 4.006, 8.188], [3.52, 8.852, 8.188], [3.52, 13.697, 8.188], [3.52, 18.543, 8.188], [1.326, 0.839, 8.188], [1.326, 5.685, 8.188], [1.326, 10.53, 8.188], [1.326, 15.376, 8.188], [4.846, 19.382, 9.004], [4.846, 4.846, 9.004], [4.846, 9.691, 9.004], [4.846, 14.537, 9.004], [2.423, 2.423, 9.004], [2.423, 7.268, 9.004], [2.423, 12.114, 9.004], [2.423, 16.96, 9.004], [4.01, 1.3, 9.866], [4.01, 6.145, 9.866], [4.01, 10.991, 9.866], [4.01, 15.837, 9.866], [0.836, 3.546, 9.866], [0.836, 8.392, 9.866], [0.836, 13.237, 9.866], [0.836, 18.083, 9.866], [1.6, 1.305, 10.793], [1.61, 6.177, 10.87], [1.574, 11.01, 10.829], [1.558, 15.84, 10.757], [3.288, 3.541, 10.754], [3.27, 8.37, 10.827], [3.236, 13.203, 10.869], [3.246, 18.076, 10.795], [4.867, 2.434, 11.581], [4.859, 7.306, 11.672], [4.829, 12.073, 11.675], [4.824, 16.944, 11.583], [2.423, 19.382, 11.642], [2.534, 4.88, 11.622], [2.422, 9.69, 11.635], [2.311, 14.499, 11.623], [3.731, 0.862, 12.494], [3.903, 5.649, 12.452], [3.732, 10.504, 12.485], [3.556, 15.44, 12.492], [1.291, 3.938, 12.491], [1.116, 8.87, 12.486], [0.943, 13.732, 12.453], [1.118, 18.517, 12.495], [1.202, 1.484, 13.43], [1.347, 6.434, 13.714], [1.106, 11.375, 13.624], [1.021, 16.11, 13.352], [3.821, 3.275, 13.344], [3.743, 7.999, 13.624], [3.506, 12.939, 13.707], [3.648, 17.895, 13.434], [4.846, 19.384, 14.215], [5.045, 4.845, 14.141], [4.845, 9.688, 14.159], [4.645, 14.533, 14.143], [2.498, 2.445, 14.149], [2.584, 7.218, 14.85], [2.262, 12.16, 14.847], [2.346, 16.942, 14.152], [1.442, 3.506, 15.104], [1.428, 8.716, 15.165], [1.418, 13.928, 15.112], [1.36, 18.054, 15.129], [3.497, 1.342, 15.12], [3.426, 5.432, 15.124], [3.415, 10.661, 15.17], [3.386, 15.865, 15.103], [8.476, 4.894, 17.147], [6.067, 3.426, 17.185], [8.44, 7.603, 17.2], [6.038, 6.226, 17.238], [8.476, 10.386, 17.198], [6.038, 8.964, 17.196], [8.489, 13.133, 17.235], [6.087, 11.742, 17.204], [8.439, 15.92, 17.186], [6.041, 14.452, 17.14], [8.507, 18.672, 17.277], [6.047, 17.352, 17.189], [8.461, 21.361, 17.187], [6.008, 20.054, 17.267], [5.229, 4.804, 19.347], [7.697, 3.445, 19.298], [5.242, 7.61, 19.383], [7.667, 6.206, 19.394], [5.224, 10.344, 19.348], [7.654, 8.995, 19.358], [5.253, 13.138, 19.386], [7.673, 11.734, 19.392], [5.257, 15.9, 19.279], [7.659, 14.53, 19.358], [5.242, 18.662, 19.418], [7.663, 17.255, 19.374], [5.243, 21.47, 19.354], [7.664, 20.059, 19.422], [6.85, 4.825, 21.528], [4.428, 3.44, 21.528], [6.85, 7.594, 21.528], [4.428, 6.209, 21.528], [6.85, 10.363, 21.528], [4.428, 8.978, 21.528], [6.85, 13.132, 21.528], [4.428, 11.747, 21.528], [6.85, 15.9, 21.528], [4.428, 14.516, 21.528], [6.85, 18.669, 21.528], [4.428, 17.285, 21.528], [6.85, 21.438, 21.528], [4.428, 20.054, 21.528], [8.466, 4.825, 23.741], [6.043, 3.44, 23.741], [8.466, 7.594, 23.741], [6.043, 6.209, 23.741], [8.466, 10.362, 23.741], [6.043, 8.978, 23.741], [8.466, 13.132, 23.741], [6.043, 11.747, 23.741], [8.466, 15.9, 23.741], [6.043, 14.516, 23.741], [8.466, 18.669, 23.741], [6.043, 17.285, 23.741], [8.466, 21.438, 23.741], [6.043, 20.054, 23.741]]}, "structure_relaxed_by_DFT": {"cell_angstrom": [[4.846, 0.0, 0.0], [0.0, 19.383, 0.0], [0.0, 0.0, 29.241]], "elements": ["O", "O", "O", "O", "O", "O", "O", "O", "Hf", "Hf", "Hf", "Hf", "Ge", "Ge", "Ge", "Ge", "O", "O", "O", "O", "O", "O", "O", "O", "O", "O", "O", "O", "O", "O", "O", "O", "Ge", "Ge", "Ge", "Ge", "Hf", "Hf", "Hf", "Hf", "O", "O", "O", "O", "O", "O", "O", "O", "O", "O", "O", "O", "O", "O", "O", "O", "Hf", "Hf", "Hf", "Hf", "Ge", "Ge", "Ge", "Ge", "O", "O", "O", "O", "O", "O", "O", "O", "O", "O", "O", "O", "O", "O", "O", "O", "Hf", "Hf", "Hf", "Hf", "Ge", "Ge", "Ge", "Ge", "O", "O", "O", "O", "O", "O", "O", "O", "Ir", "Ir", "Ir", "Ir", "Ir", "Ir", "Ir", "Ir", "Ir", "Ir", "Ir", "Ir", "Ir", "Ir", "Ir", "Ir", "Ir", "Ir", "Ir", "Ir", "Ir", "Ir", "Ir", "Ir", "Ir", "Ir", "Ir", "Ir", "Ir", "Ir", "Ir", "Ir", "Ir", "Ir", "Ir", "Ir", "Ir", "Ir", "Ir", "Ir", "Ir", "Ir", "Ir", "Ir", "Ir", "Ir", "Ir", "Ir", "Ir", "Ir", "Ir", "Ir", "Ir", "Ir", "Ir", "Ir"], "positions_angstrom": [[1.046, 1.183, 5.5], [1.046, 6.029, 5.5], [1.046, 10.874, 5.5], [1.046, 15.72, 5.5], [3.799, 3.662, 5.5], [3.799, 8.507, 5.5], [3.799, 13.353, 5.5], [3.799, 18.198, 5.5], [2.423, 4.845, 6.467], [2.423, 9.691, 6.467], [2.423, 14.537, 6.467], [2.423, 19.382, 6.467], [0.0, 2.422, 6.219], [0.0, 7.268, 6.219], [0.0, 12.114, 6.219], [0.0, 16.959, 6.219], [1.24, 3.304, 7.172], [1.24, 8.15, 7.172], [1.24, 12.995, 7.172], [1.24, 17.841, 7.172], [3.606, 1.541, 7.172], [3.606, 6.387, 7.172], [3.606, 11.232, 7.172], [3.606, 16.078, 7.172], [3.52, 4.006, 8.188], [3.52, 8.852, 8.188], [3.52, 13.697, 8.188], [3.52, 18.543, 8.188], [1.326, 0.839, 8.188], [1.326, 5.685, 8.188], [1.326, 10.53, 8.188], [1.326, 15.376, 8.188], [4.846, 19.382, 9.004], [4.846, 4.846, 9.004], [4.846, 9.691, 9.004], [4.846, 14.537, 9.004], [2.423, 2.423, 9.004], [2.423, 7.268, 9.004], [2.423, 12.114, 9.004], [2.423, 16.96, 9.004], [4.01, 1.3, 9.866], [4.01, 6.145, 9.866], [4.01, 10.991, 9.866], [4.01, 15.837, 9.866], [0.836, 3.546, 9.866], [0.836, 8.392, 9.866], [0.836, 13.237, 9.866], [0.836, 18.083, 9.866], [1.595, 1.293, 10.774], [1.611, 6.161, 10.847], [1.576, 11.017, 10.808], [1.555, 15.842, 10.744], [3.291, 3.539, 10.74], [3.269, 8.366, 10.806], [3.233, 13.221, 10.846], [3.25, 18.087, 10.773], [4.873, 2.432, 11.6], [4.871, 7.307, 11.698], [4.816, 12.078, 11.702], [4.816, 16.947, 11.602], [2.423, 19.381, 11.652], [2.546, 4.882, 11.626], [2.422, 9.692, 11.617], [2.298, 14.498, 11.629], [3.721, 0.878, 12.483], [3.924, 5.636, 12.43], [3.733, 10.488, 12.462], [3.516, 15.456, 12.505], [1.329, 3.922, 12.502], [1.116, 8.888, 12.462], [0.92, 13.745, 12.433], [1.13, 18.497, 12.488], [1.198, 1.463, 13.389], [1.345, 6.445, 13.63], [1.09, 11.381, 13.572], [0.984, 16.094, 13.331], [3.855, 3.286, 13.323], [3.762, 7.994, 13.571], [3.509, 12.929, 13.62], [3.649, 17.916, 13.388], [4.844, 19.384, 14.254], [5.066, 4.868, 14.164], [4.848, 9.689, 14.158], [4.619, 14.512, 14.174], [2.496, 2.456, 14.072], [2.596, 7.207, 14.805], [2.256, 12.17, 14.803], [2.345, 16.932, 14.069], [1.442, 3.483, 15.051], [1.465, 8.716, 15.074], [1.474, 13.972, 15.013], [1.371, 18.02, 15.073], [3.478, 1.365, 15.064], [3.374, 5.392, 15.022], [3.386, 10.662, 15.076], [3.391, 15.899, 15.051], [8.476, 4.896, 17.039], [6.068, 3.425, 17.093], [8.451, 7.601, 17.094], [6.027, 6.223, 17.111], [8.473, 10.38, 17.086], [6.051, 8.956, 17.086], [8.509, 13.132, 17.103], [6.084, 11.742, 17.09], [8.434, 15.914, 17.094], [6.065, 14.43, 17.041], [8.529, 18.658, 17.151], [6.071, 17.374, 17.102], [8.463, 21.365, 17.101], [5.997, 20.071, 17.152], [5.228, 4.828, 19.217], [7.685, 3.46, 19.193], [5.232, 7.618, 19.248], [7.647, 6.222, 19.267], [5.234, 10.36, 19.216], [7.664, 9.01, 19.235], [5.238, 13.142, 19.254], [7.662, 11.75, 19.268], [5.251, 15.902, 19.177], [7.666, 14.531, 19.23], [5.237, 18.668, 19.287], [7.662, 17.267, 19.252], [5.23, 21.477, 19.24], [7.658, 20.064, 19.282], [6.85, 4.828, 21.4], [4.428, 3.443, 21.4], [6.85, 7.597, 21.4], [4.428, 6.212, 21.4], [6.85, 10.366, 21.4], [4.428, 8.981, 21.4], [6.85, 13.135, 21.4], [4.428, 11.75, 21.4], [6.85, 15.904, 21.4], [4.428, 14.519, 21.4], [6.85, 18.673, 21.4], [4.428, 17.288, 21.4], [6.85, 21.442, 21.4], [4.428, 20.057, 21.4], [8.466, 4.828, 23.614], [6.043, 3.443, 23.614], [8.466, 7.597, 23.614], [6.043, 6.212, 23.614], [8.466, 10.366, 23.614], [6.043, 8.981, 23.614], [8.466, 13.135, 23.614], [6.043, 11.75, 23.614], [8.466, 15.904, 23.614], [6.043, 14.519, 23.614], [8.466, 18.673, 23.614], [6.043, 17.288, 23.614], [8.466, 21.442, 23.614], [6.043, 20.057, 23.614]]}, "run_times": ["search of a film's placings with PET-MAD (152 atoms): 174 s on 16 vCPUs (AMD EPYC).", "r²SCAN+rVV10 relaxation of a slab, 5 runs (56 to 152 atoms): 29 to 1,068 s each on 16 vCPUs (AMD EPYC).", "r²SCAN+rVV10 levels of a slab (152 atoms): 177 s on 16 vCPUs (AMD EPYC)."]}